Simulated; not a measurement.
{"property": "hyperfine couplings of a paramagnetic defect, as ESR and ENDOR would see them", "host": "silicon", "formula": "Si", "defect": "Sb on a site of Si next to Se on a site of Si", "symbol": "Sb_Si–Se_Si", "charge": 0, "spin_S": "1/2", "method": "Every coupling is calculated by DFT, and not measured, in the plane-wave PAW program VASP 6.6.1 (a patched build), with the tensors as in Szász, Hornos, Marsman and Gali (Phys. Rev. B 88, 075202). Each is under its method's name: the screened hybrid HSE06; DD-PBE0, an unscreened hybrid with a share of 1/ε∞ = 0.089 of exact exchange (with ε∞ from HSE06 in our DFT code); the meta-GGA r²SCAN; or the GGA PBEsol. With less exact exchange a trapped carrier tends to spread further. The cell has 216 sites, on r²SCAN's lattice from our DFT code, with the Γ point alone, a cutoff of 400 eV and the PAW files Sb_d_GW, Se_GW and Si_GW. The starting structure and the spin came from an earlier search over sites, shapes and spins, in r²SCAN and HSE06 in our DFT code. HSE06 relaxed it at that spin, aiming at forces under 0.05 eV/Å. Each method was then made self-consistent at that one structure and spin, from HSE06's orbitals. To show the one k-point's error, which is probably smaller in the hybrids, PBEsol was also run on a 2×2×2 Monkhorst–Pack mesh. It leaves out the frozen core's polarisation at Sb, Se and Si. The calculation is scalar-relativistic, with no spin–orbit coupling, and so has no g shift and no orbital term. It has no vibrations either. Nuclear spins, moments and abundances are from EasySpin's table, after Stone (IAEA INDC(NDS)-0658 and 0650).", "lab_check": "For nuclei other than transition-metal guests' own, the method passed its check against 73 measured couplings of 45 centres: HSE06's median error in a coupling's size was 7%, with 65 within 30%. DD-PBE0's was 7%, r²SCAN's 10% and PBEsol's 19%. HSE06's median error in 16 measured quadrupole couplings' sizes was 8%, and 58 of 71 centres had the point group of their source's model. Signs weren't checked, and many of the measured values were read from abstracts or from others' tables. Another 8 measured centres have no finished calculation.", "known_error": "In tests in HSE06 on a few centres, the largest coupling of the atom with the most spin changed by up to 7% in a cell twice as large (5 centres, in SiC, AlN, Si₃N₄ and HfO₂), by up to 3% with a higher cutoff and finer grids (9 centres), and by under 1% when relaxed further (10). In the first two of those tests, weaker couplings changed by up to 11% and 6%. All of those were at the Γ point. For five more centres in smaller cells of InGaZnO₄, In₂O₃ and ZnO, three of them at a mean-value point, the higher cutoff and finer grids changed none by over 4%. In narrower gaps the spin reaches further, and the errors are larger: for Se⁺ in Si, in PBEsol, 512 sites on a mesh changed the nearest Si's coupling by about 20%, and a weaker one by over a factor of two. Each PAW file was tested on a few small radicals or free ions, against all-electron X2C in PySCF in the same functional, with the coupling's operator by our own code. Each isotope below has VASP's error in a for the worst test with s-like spin, and for the worst with pure p or d spin, whose a comes from polarisation alone, where there was such a test. Those errors are percentages of the all-electron HSE06 value, and a positive one lies on the side away from zero. With p or d spin, much of r²SCAN's and PBEsol's difference from HSE06 in a is this error in the core's treatment, so b and the atoms' spins compare the functionals more fairly. The field gradients weren't tested in that way. Quadrupole couplings of B, Zn, Ga, Ge and In may be somewhat off. Searching 61 defects again, with three times the random moves, found a lower state at 7 of their 183 stable charges (4%).", "definitions": "Couplings are for H = S·A·I, with the state's whole spin S, and include the sign of the isotope's magnetic moment. The isotropic part a is the contact term. The axial part b is half of the dipolar principal value of largest size, so an axial tensor has a + 2b along its axis and a − b across it. At g = 2, 28.0 MHz splits a line by 1 mT. Vzz is the electric field gradient's principal value of largest size, and η is |Vxx − Vyy|/|Vzz|. In the methods other than HSE06, b and Vzz are from the principal values whose axes lie nearest to HSE06's. An atom's spin is the net spin, in electrons, of all the space that is nearer to it than to any other atom, so a vacancy's is shared among its neighbours. The parts by angular momentum are those within its PAW sphere, which misses much of a diffuse orbital and can take in some of a neighbour's. Places are in Å from the defect's middle. They and the axes are in the Cartesian frame of the primitive cell below. A small v is a vacancy.", "notes": ["In HSE06 23% of the net spin lies on the half of the cell's atoms that are furthest from the defect and from its main spins, so its couplings probably depend on the cell's size."], "structure_in_HSE06": {"in_words": "One Sb lies on a 4-fold site of Si, with 3 Si at 2.54 to 2.55 Å and 1 Se at 3.24 Å. One Se lies between the sites, with 3 Si at 2.42 Å. A 4-fold site of Si is empty, 2.20 Å from the Sb and 1.03 Å from the Se. Those two atoms are 3.24 Å apart.", "atoms_as_element_x_y_z_spin": ["Sb -1.05 -1.05 1.05 0.01", "Se 0.82 0.82 -0.82 0.03", "Si 1.74 -1.23 -1.74 0.10", "Si -1.23 1.74 -1.74 0.10", "Si 1.74 1.74 1.23 0.10", "Si -2.59 0.25 2.60 0.00", "Si 0.25 -2.59 2.60 0.00", "Si -2.60 -2.60 -0.25 0.00", "Si 3.02 3.02 -0.23 0.01", "Si 0.23 3.02 -3.02 0.01", "Si 3.02 0.23 -3.02 0.01"]}, "spin_on_all_atoms_by_element": {"HSE06": {"Sb": 0.01, "Se": 0.03, "Si": 0.97}, "DD-PBE0": {"Sb": 0.01, "Se": 0.03, "Si": 0.96}, "r²SCAN": {"Sb": 0.01, "Se": 0.02, "Si": 0.97}, "PBEsol": {"Sb": 0.01, "Se": 0.03, "Si": 0.96}, "PBEsol on the mesh": {"Sb": 0.01, "Se": 0.03, "Si": 0.96}}, "isotopes": {"⁷⁷Se": {"I": "1/2", "γ/2π_MHz/T": 8.157, "natural_abundance_percent": 7.63, "tests_on_radicals": {"with s-like spin": {"all_electron_a_in_HSE06_MHz": 1098, "VASP's_error_percent": {"HSE06": 2, "r²SCAN": -3, "PBEsol": 5}}, "with pure p spin": {"all_electron_a_in_HSE06_MHz": -26.3, "VASP's_error_percent": {"HSE06": 36, "r²SCAN": 220, "PBEsol": -86}}, "VASP's_error_in_b_in_HSE06_percent": 2}}, "¹²¹Sb": {"I": "5/2", "γ/2π_MHz/T": 10.255, "Q_barn": -0.543, "natural_abundance_percent": 57.21, "tests_on_radicals": {"with s-like spin": {"all_electron_a_in_HSE06_MHz": 2781, "VASP's_error_percent": {"HSE06": 3, "r²SCAN": -2, "PBEsol": 7}}, "with pure p spin": {"all_electron_a_in_HSE06_MHz": -213, "VASP's_error_percent": {"HSE06": 0, "r²SCAN": 128, "PBEsol": -37}}, "VASP's_error_in_b_in_HSE06_percent": 0}}, "²⁹Si": {"I": "1/2", "γ/2π_MHz/T": -8.465, "natural_abundance_percent": 4.6832, "tests_on_radicals": {"with s-like spin": {"all_electron_a_in_HSE06_MHz": -416, "VASP's_error_percent": {"HSE06": 1, "r²SCAN": -5, "PBEsol": 2}}, "with pure p spin": {"all_electron_a_in_HSE06_MHz": -145, "VASP's_error_percent": {"HSE06": 3, "r²SCAN": -15, "PBEsol": 8}}, "VASP's_error_in_b_in_HSE06_percent": -1}}}, "about_the_shells": "No symmetry was imposed on the runs. The approximate point group has those of the crystal's operations that keep the nearby atoms within 0.07 Å (0.2 Å in a flexible network, if its bonds match), and the main spins and their couplings within 15%, in HSE06 or on a mesh if one was run. Spins and tensors are averaged over it, since the supercell and its k-point often have less symmetry than the defect. Where they split like nuclei by more than that, the group found is too low. A shell is the nuclei of one element that lie about as far from the defect's middle and whose principal values match within about 5% of the largest, by symmetry or by chance. Its values are their mean, and its place, neighbours and axis are those of one of them. Only the defect's own atoms, those with the most spin and the most strongly coupled are given, and none that lies nearly as close to the defect's image in the next cell. The values are for one frozen structure, whose spin can be gathered on fewer atoms than ESR finds. A real centre that hops or tunnels between like distortions shows their average, and one on another of the host's sites may differ.", "approximate_point_group": "C3v", "shells": [{"nucleus": "⁷⁷Se", "count": 1, "role": "the defect's own", "place_Å": "0.82 0.82 -0.82", "from_the_nearest_atom_with_the_most_spin_Å": 2.42, "neighbours": "3 Si at 2.42 Å", "spin_on_each_atom": {"HSE06": 0.027, "DD-PBE0": 0.03, "r²SCAN": 0.022, "PBEsol": 0.029, "PBEsol on the mesh": 0.035}, "spin_in_its_sphere_in_HSE06": {"s": 0.024, "p": -0.006, "d": 0.003}, "isotropic_a_MHz": {"HSE06": 808, "DD-PBE0": 703, "r²SCAN": 745, "PBEsol": 529, "PBEsol on the mesh": 588}, "axial_b_MHz": {"HSE06": 19.0, "DD-PBE0": 15.5, "r²SCAN": 19.1, "PBEsol": 10.9, "PBEsol on the mesh": 12.9}, "principal_values_in_HSE06_MHz": [846, 789, 789], "axis_of_b_in_HSE06": "0.58 0.58 -0.58"}, {"nucleus": "¹²¹Sb", "count": 1, "role": "the defect's own", "caution": "Some of these results are doubtful; see the notes after them.", "place_Å": "-1.05 -1.05 1.05", "from_the_nearest_atom_with_the_most_spin_Å": 3.94, "neighbours": "3 Si at 2.54 to 2.55 Å", "spin_on_each_atom": {"HSE06": 0.007, "DD-PBE0": 0.007, "r²SCAN": 0.006, "PBEsol": 0.008, "PBEsol on the mesh": 0.007}, "spin_in_its_sphere_in_HSE06": {"s": 0.004, "p": -0.001, "d": 0.001}, "isotropic_a_MHz": {"HSE06": 172, "DD-PBE0": 176, "r²SCAN": 182, "PBEsol": 194, "PBEsol on the mesh": 90.7}, "axial_b_MHz": {"HSE06": 1.29, "DD-PBE0": 1.12, "r²SCAN": 1.84, "PBEsol": 1.39, "PBEsol on the mesh": 1.77}, "principal_values_in_HSE06_MHz": [174, 171, 171], "axis_of_b_in_HSE06": "0.58 0.58 -0.58", "quadrupole_coupling_eQVzz/h_MHz": {"HSE06": 238, "DD-PBE0": 214, "r²SCAN": 226, "PBEsol": 177, "PBEsol on the mesh": 200}, "η_in_HSE06": 0.0, "notes_on_the_results": {"caution": ["Between the one k-point and the mesh, PBEsol differs by over a third in this shell's largest hyperfine coupling, so every method is rough there."]}}, {"nucleus": "²⁹Si", "count": 3, "role": "the one with the most spin in HSE06", "place_Å": "-1.23 1.74 -1.74", "neighbours": "3 Si at 2.33 to 2.34 Å and 1 Se at 2.42 Å", "spin_on_each_atom": {"HSE06": 0.103, "DD-PBE0": 0.095, "r²SCAN": 0.105, "PBEsol": 0.078, "PBEsol on the mesh": 0.078}, "spin_in_its_sphere_in_HSE06": {"s": 0.003, "p": 0.034}, "isotropic_a_MHz": {"r²SCAN": -29.9, "PBEsol": -13.1, "PBEsol on the mesh": -18.7}, "axial_b_MHz": {"HSE06": -11.0, "DD-PBE0": -10.4, "r²SCAN": -11.6, "PBEsol": -8.53, "PBEsol on the mesh": -8.44}, "principal_values_in_HSE06_MHz": [-44.3, -11.3, -11.1], "axis_of_b_in_HSE06": "0.58 -0.57 0.57"}, {"nucleus": "²⁹Si", "count": 6, "place_Å": "0.23 5.67 5.22", "from_the_nearest_atom_with_the_most_spin_Å": 5.8, "neighbours": "4 Si at 2.36 Å", "spin_on_each_atom": {"HSE06": 0.008, "DD-PBE0": 0.007, "r²SCAN": 0.008, "PBEsol": 0.007, "PBEsol on the mesh": 0.008}, "spin_in_its_sphere_in_HSE06": {"s": 0.002, "p": 0.001}, "isotropic_a_MHz": {"HSE06": -20.9, "DD-PBE0": -20.2, "r²SCAN": -19.9, "PBEsol": -20.3, "PBEsol on the mesh": -16.9}, "axial_b_MHz": {"HSE06": -0.44, "DD-PBE0": -0.41, "r²SCAN": -0.46, "PBEsol": -0.31, "PBEsol on the mesh": -0.42}, "principal_values_in_HSE06_MHz": [-21.7, -20.5, -20.3], "axis_of_b_in_HSE06": "0.81 -0.40 -0.44"}, {"nucleus": "²⁹Si", "count": 3, "place_Å": "5.70 5.70 -0.24", "from_the_nearest_atom_with_the_most_spin_Å": 5.79, "neighbours": "4 Si at 2.34 to 2.36 Å", "spin_on_each_atom": {"HSE06": 0.005, "DD-PBE0": 0.006, "r²SCAN": 0.006, "PBEsol": 0.006, "PBEsol on the mesh": 0.006}, "spin_in_its_sphere_in_HSE06": {"s": 0.002, "p": 0.001}, "isotropic_a_MHz": {"HSE06": -20.2, "DD-PBE0": -20.1, "r²SCAN": -19.6, "PBEsol": -21.2, "PBEsol on the mesh": -16.8}, "axial_b_MHz": {"HSE06": -0.43, "DD-PBE0": -0.46, "r²SCAN": -0.49, "PBEsol": -0.48, "PBEsol on the mesh": -0.37}, "principal_values_in_HSE06_MHz": [-21.1, -19.8, -19.7], "axis_of_b_in_HSE06": "0.69 0.69 -0.23"}, {"nucleus": "²⁹Si", "count": 3, "place_Å": "4.32 -1.14 1.14", "from_the_nearest_atom_with_the_most_spin_Å": 3.86, "neighbours": "4 Si at 2.35 to 2.36 Å", "spin_on_each_atom": {"HSE06": 0.011, "DD-PBE0": 0.01, "r²SCAN": 0.011, "PBEsol": 0.01, "PBEsol on the mesh": 0.011}, "spin_in_its_sphere_in_HSE06": {"s": 0.002, "p": 0.001}, "isotropic_a_MHz": {"DD-PBE0": -12.9, "r²SCAN": -13.9, "PBEsol": -11.1, "PBEsol on the mesh": -10.1}, "axial_b_MHz": {"HSE06": -0.79, "DD-PBE0": -0.73, "r²SCAN": -0.89, "PBEsol": -0.6, "PBEsol on the mesh": -0.68}, "principal_values_in_HSE06_MHz": [-16.2, -13.9, -13.7], "axis_of_b_in_HSE06": "0.77 0.45 -0.45"}, {"nucleus": "²⁹Si", "count": 6, "place_Å": "1.59 4.30 3.85", "from_the_nearest_atom_with_the_most_spin_Å": 3.67, "neighbours": "4 Si at 2.36 Å", "spin_on_each_atom": {"HSE06": 0.012, "DD-PBE0": 0.012, "r²SCAN": 0.012, "PBEsol": 0.012, "PBEsol on the mesh": 0.01}, "spin_in_its_sphere_in_HSE06": {"s": 0.001, "p": 0.001, "d": 0.001}, "isotropic_a_MHz": {"HSE06": -13.9, "DD-PBE0": -13.0, "r²SCAN": -13.9, "PBEsol": -11.1, "PBEsol on the mesh": -9.73}, "axial_b_MHz": {"HSE06": -0.65, "DD-PBE0": -0.61, "r²SCAN": -0.72, "PBEsol": -0.52, "PBEsol on the mesh": -0.36}, "principal_values_in_HSE06_MHz": [-15.2, -13.7, -12.8], "axis_of_b_in_HSE06": "0.95 0.00 0.30"}, {"nucleus": "²⁹Si", "count": 3, "place_Å": "0.23 5.68 -0.23", "from_the_nearest_atom_with_the_most_spin_Å": 4.46, "neighbours": "4 Si at 2.36 Å", "spin_on_each_atom": {"HSE06": 0.002, "DD-PBE0": 0.002, "r²SCAN": 0.002, "PBEsol": 0.003, "PBEsol on the mesh": 0.003}, "spin_in_its_sphere_in_HSE06": {"s": 0.002}, "isotropic_a_MHz": {"PBEsol": -17.9, "PBEsol on the mesh": -13.5}, "axial_b_MHz": {"HSE06": 0.09, "DD-PBE0": 0.08, "r²SCAN": 0.11, "PBEsol": 0.07, "PBEsol on the mesh": 0.07}, "principal_values_in_HSE06_MHz": [-14.8, -14.7, -14.5], "axis_of_b_in_HSE06": "0.70 -0.18 -0.70"}], "agreement_between_methods": {"about": "Each is against HSE06. The overlap is 1 − Σ|s − s′|/Σ(|s| + |s′|) over all atoms, and is 1 where their spins are the same. The counts and the mean are over the shells above that have a principal value of 5 MHz or more in HSE06, and the mean is of the changes' sizes, in the principal value whose axis lies nearest to that of HSE06's largest.", "DD-PBE0": {"overlap_of_the_atoms'_spins": 0.97, "shells_with_the_same_sign_of_a": "8 of 8", "same_strongest_shell": true, "mean_change_in_the_largest_principal_value_percent": 7}, "r²SCAN": {"overlap_of_the_atoms'_spins": 0.97, "shells_with_the_same_sign_of_a": "8 of 8", "same_strongest_shell": true, "mean_change_in_the_largest_principal_value_percent": 6}, "PBEsol": {"overlap_of_the_atoms'_spins": 0.91, "shells_with_the_same_sign_of_a": "8 of 8", "same_strongest_shell": true, "mean_change_in_the_largest_principal_value_percent": 19}}, "host_crystal": {"space_group": "Fd-3m", "primitive_cell_Å": ["0.0000 2.7221 -2.7221", "-2.7221 -2.7221 0.0000", "0.0000 2.7221 2.7221"], "supercell_matrix": [[-3, -6, -3], [-3, 0, 3], [-3, 0, -3]], "nearest_image_Å": 16.3}, "run_times": ["a rough start in PBEsol or PBEsol+U, an HSE06 relaxation, and the couplings in HSE06 and then in the three other methods, and in PBEsol on a mesh, in VASP (216 atoms): 8,253 s on 32 vCPUs (AMD EPYC)."]}